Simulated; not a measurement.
{"reaction": "PCl2(OMe) → PCl2 + OMe", "what": "Loss of OMe from dichloro(methoxy)phosphine as a radical, in the gas", "ligands": {"OMe": "methoxo"}, "about": "Each species is calculated as one uncharged molecule in vacuum, in its lowest form found, whatever its form in a real solid, liquid or vapour. Molecules are chosen to fill series, and some have never been made.", "series": ["Loss of OMe from MCl2(OMe) as a radical, in the gas", "Loss of X from PCl2X as a radical, in the gas", "Loss of OMe from P(OMe)Z2 as a radical, in the gas"], "method": {"program": "The DFT code, in Gaussian basis sets, with all electrons and scalar relativity (X2C).", "structures": "Shapes, conformers and spins were searched with the learned potential OrbMol-v2. The lowest few of each spin were then relaxed in PBE0-D3(BJ), which also gave the harmonic vibrations. That used x2c-TZVPPall on C and H, and the energies' basis on other atoms.", "energies": "Single points on those structures, each with a search for lower electronic states, in x2c-TZVPPall (quadruple zeta from K on) with added diffuse functions, and with no counterpoise correction. Open shells are unrestricted, and so is a singlet where that lowers it. Each species has the spin that is lowest in ωB97M-V, which is the main method. ωB97M(2) is a double hybrid.", "CCSD(T)": "On restricted Hartree–Fock orbitals, in x2c-TZVPPall, plus MP2's change on going to x2c-QZVPPall with added diffuse functions. Hf to Hg instead have cc-pwCVTZ-PP and cc-pwCVQZ-PP, with core potentials. The valence is correlated, with any shells just under it, and the rest is frozen. It isn't extrapolated to a complete basis.", "thermal_terms": "An ideal gas at 1 bar, of rigid rotors with PBE0-D3(BJ)'s unscaled harmonic vibrations. The entropy of modes under about 100 cm⁻¹ is damped by Grimme's formula. Only one conformer counts, so entropies and free energies of floppy molecules are rough. All the methods share these terms, and the spin–orbit shift.", "charges_and_bond_orders": "Intrinsic charges and spin populations come from the DFT code's own form of intrinsic atomic orbitals, and bond orders are Wiberg–Mayer indices in similar orbitals.", "spin_orbit_coupling": "Only degenerate radicals' first-order lowering is counted, from their PBE0 orbitals, or for a free atom from the DFT code's built-in PBE atom."}, "check_against_measurements": "This reaction counts as unchecked, as the check had too few cases like it. On 36 measured main-group bond enthalpies (nearly all to H, halogens or alkyls, and none of them to Ga or In), ωB97M-V is off by a mean of 10 kJ/mol (3.1%), and passes the marks that were set beforehand.", "check_of_the_search": "Of 139 random reactions that were searched again, with 2.5 times the effort and other random starts, 0 of 263 species and 2 of 32 saddles came out over 4 kJ/mol lower. The largest fall in a barrier was 41 kJ/mol (13%). The reaction enthalpies moved by a mean of 0.1 kJ/mol (0.04%). That leaves out 1 whose repeat hadn't ended.", "products_less_reactants": {"enthalpy_at_298_K_kJ_per_mol": {"ωB97M-V": 364.6, "PBE0-D3(BJ)": 341.4, "r²SCAN-D4": 335.9, "ωB97M(2)": 370.0, "CCSD(T)": 366.9}, "agreement": "The 5 values agree on its sign. They span 34 kJ/mol, or 9% of ωB97M-V's.", "its_parts_kJ_per_mol": {"ωB97M-V electronic energy": 381.0, "spin–orbit shift": -0.8, "PBE0-D3(BJ) zero-point energy": -18.9, "heating to 298 K": 3.2}, "PBE0-D3(BJ)_entropy_at_298_K_J_per_mol_K": 173, "ωB97M-V_Gibbs_energy_at_1_bar_kJ_per_mol": {"298 K": 313, "500 K": 277, "700 K": 242}, "D3(BJ)_dispersion's_part_of_PBE0's_value_kJ_per_mol": 9.5}, "the_broken_bond_in_PBE0-D3(BJ)": {"ligand": "OMe", "distances_Å": {"P–O": 1.591}, "bond_order": 0.93, "relaxed_force_constant_N_per_m": 488, "ligand's_intrinsic_charge_e": -0.34, "ligand's_Bader_charge_e": -0.74, "electronic_energy_to_part_the_unrelaxed_fragments_kJ_per_mol": 370, "their_relaxation_afterwards_kJ_per_mol": {"the rest": -4, "the ligand": -8}}, "ceilings_on_the_rate": {"method": "A rough ceiling, as no path was searched: the equilibrium constant, times the rate at which the two products would rejoin if every collision of hard spheres 5 Å across did so, and at most kT/h. A barrier to rejoining, a change of spin or the need to line up makes the real rate lower, perhaps by powers of ten. It's the forward rate alone, in the high-pressure limit, so a small molecule at a reactor's pressure can be far slower, and a surface far faster. The rates aren't checked against measurements, and an error of 10 kJ/mol changes one 8-fold at 300 °C. The methods share their entropies, whose error can be tenfold too, and isn't in the spread.", "200 °C": {"log10_of_the_rate_per_s": {"ωB97M-V": -21.2, "PBE0-D3(BJ)": -18.7, "r²SCAN-D4": -18.1, "ωB97M(2)": -21.8, "CCSD(T)": -21.5}, "spread_across_methods_in_powers_of_ten": 3.8, "in_ωB97M-V": {"set_by": "the products' parting", "ΔH_kJ_per_mol": 364, "log10_of_the_prefactor_of_exp(−ΔH/RT)_per_s": 18.9}}, "300 °C": {"log10_of_the_rate_per_s": {"ωB97M-V": -14.2, "PBE0-D3(BJ)": -12.1, "r²SCAN-D4": -11.6, "ωB97M(2)": -14.7, "CCSD(T)": -14.4}, "spread_across_methods_in_powers_of_ten": 3.1, "in_ωB97M-V": {"set_by": "the products' parting", "ΔH_kJ_per_mol": 363, "log10_of_the_prefactor_of_exp(−ΔH/RT)_per_s": 18.8}}, "400 °C": {"log10_of_the_rate_per_s": {"ωB97M-V": -9.3, "PBE0-D3(BJ)": -7.5, "r²SCAN-D4": -7.1, "ωB97M(2)": -9.7, "CCSD(T)": -9.5}, "spread_across_methods_in_powers_of_ten": 2.6, "in_ωB97M-V": {"set_by": "the products' parting", "ΔH_kJ_per_mol": 362, "log10_of_the_prefactor_of_exp(−ΔH/RT)_per_s": 18.8}}}, "species": [{"species": "PCl2(OMe)", "name": "dichloro(methoxy)phosphine", "formula": "CH3Cl2OP", "spin": "singlet", "starts_relaxed": {"by the learned potential": 24, "by DFT, until clearly higher": 3}, "in_PBE0-D3(BJ)": {"bonds_to_the_centre": [{"ligand": "Cl", "count": 2, "distances_Å": {"P–Cl": 2.078}, "bond_order": 0.88, "relaxed_force_constant_N_per_m": 215, "ligand's_intrinsic_charge_e": -0.29}, {"ligand": "OMe", "count": 1, "distances_Å": {"P–O": 1.591}, "bond_order": 0.93, "relaxed_force_constant_N_per_m": 488, "ligand's_intrinsic_charge_e": -0.34}], "angles_degrees": {"Cl–P–Cl": [98], "Cl–P–O": [102]}, "centre's_charge_e": {"intrinsic": 0.93, "Bader": 1.88}, "dipole_moment_D": 1.97, "highest_filled_level_eV": -8.01, "orbital_gap_eV": 7.06, "zero_point_energy_kJ_per_mol": 121.9, "entropy_at_298_K_J_per_mol_K": 347, "strongest_harmonic_infrared_bands_[cm⁻¹,km/mol]": [[477, 173], [518, 71], [776, 74], [1099, 232], [3065, 24]], "atoms_Å": "P 0.000 0.000 0.000; Cl 0.327 -1.622 1.257; Cl -1.890 0.534 0.677; C -1.274 -1.747 -1.614; O -0.325 -0.707 -1.388; H -2.274 -1.404 -1.351; H -1.226 -1.982 -2.675; H -1.014 -2.625 -1.024"}}, {"species": "PCl2", "name": "phosphorus dichloride", "formula": "Cl2P", "spin": "doublet", "⟨S²⟩_in_ωB97M-V": 0.753, "starts_relaxed": {"by the learned potential": 8, "by DFT, until clearly higher": 3}, "in_PBE0-D3(BJ)": {"bonds_to_the_centre": [{"ligand": "Cl", "count": 2, "distances_Å": {"P–Cl": 2.034}, "bond_order": 1.05, "relaxed_force_constant_N_per_m": 269, "ligand's_intrinsic_charge_e": -0.21}], "angles_degrees": {"Cl–P–Cl": [102]}, "centre's_charge_e": {"intrinsic": 0.42, "Bader": 1.13}, "centre's_intrinsic_spin_population": 0.84, "dipole_moment_D": 0.57, "highest_filled_level_eV": -6.64, "orbital_gap_eV": 3.46, "zero_point_energy_kJ_per_mol": 7.6, "entropy_at_298_K_J_per_mol_K": 287, "strongest_harmonic_infrared_bands_[cm⁻¹,km/mol]": [[207, 1], [524, 145], [534, 38]], "atoms_Å": "P 0.000 0.000 0.000; Cl -0.631 -0.293 1.912; Cl 1.690 -1.129 -0.078"}}, {"species": "OMe", "name": "methoxyl radical", "formula": "CH3O", "smiles": "C[O]", "spin": "doublet", "⟨S²⟩_in_ωB97M-V": 0.754}], "run_times": ["search over shapes, conformers and spins, with the learned potential OrbMol-v2, 3 runs (3 to 8 atoms): 11 to 38 s each on 4 vCPUs (AMD EPYC).", "PBE0-D3(BJ) relaxations and vibrations, in the DFT code, 3 runs (3 to 8 atoms): 26 to 106 s each on 4 vCPUs (AMD EPYC).", "single points in four functionals, with PBE0's charges and bond orders, in the DFT code, 3 runs (3 to 8 atoms): 11 to 52 s each on 4 vCPUs (AMD EPYC).", "CCSD(T) in a triple-zeta basis, and MP2 in a quadruple-zeta one, in the DFT code (8 atoms): 36 s on 8 vCPUs (AMD EPYC).", "CCSD(T) in a triple-zeta basis, and MP2 in a quadruple-zeta one, in the DFT code, 2 runs (3 to 5 atoms): 9 to 16 s each on 4 vCPUs (AMD EPYC).", "PBE0-D3(BJ) single points of the two unrelaxed fragments, in the DFT code (5 atoms): 9 s on 4 vCPUs (AMD EPYC)."]}